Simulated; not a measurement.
{"formula": "Na2Pb2MgO6", "space_group": "C2/m", "property": "electric field gradients and quadrupole couplings", "method": {"name": "r²SCAN", "program": "dft", "known_error": "In our tests on 74 crystals, 83 quadrupole couplings of various elements lay typically 10% from the measured ones, and within 25% four times in five, though small ones can be far off."}, "notes": ["The gradients are for atoms at rest. Vzz is the tensor's principal value of largest size. A coupling is the size of eQVzz/h, for the isotope's tabulated quadrupole moment Q (Stone, IAEA, INDC(NDS)-0833, 2021). A site's number counts its element's sites in the structure's order.", "Spin–orbit coupling is left out, which can move the gradients at and beside Pb. In our tests it moved some heavy elements' by next to nothing, and Bi's in Bi₂Se₃ by over half.", "We haven't compared a gradient at Pb with measurement, so the known error doesn't cover it.", "The remaining notes are on the crystal's structure and ground state.", "The gap in r²SCAN is typically 20 to 30% too narrow, by our tests."], "values": {"sites": {"Na": {"Vzz_1e21_V_per_m2": -0.63, "asymmetry": 0.45, "Vzz_axis": "at 17° to its shortest bond (to O)", "isotope": "23Na", "quadrupole_coupling_size_MHz": 1.58, "highest_NQR_line_MHz": 0.815}, "Pb": {"Vzz_1e21_V_per_m2": 15.6, "asymmetry": 0.13}, "Mg": {"Vzz_1e21_V_per_m2": -1.63, "asymmetry": 0.55, "isotope": "25Mg", "quadrupole_coupling_size_MHz": 7.85, "highest_NQR_line_MHz": 2.24}, "O1": {"Vzz_1e21_V_per_m2": -7.9, "asymmetry": 0.32, "isotope": "17O", "quadrupole_coupling_size_MHz": 4.89, "highest_NQR_line_MHz": 1.44}, "O2": {"Vzz_1e21_V_per_m2": -6.68, "asymmetry": 0.7, "isotope": "17O", "quadrupole_coupling_size_MHz": 4.14, "highest_NQR_line_MHz": 1.15}}}, "structure": {"cell": {"a": 5.586, "b": 9.742, "c": 5.806, "beta": 107.53}, "sites": [["Na", "4g", 0, 0.162, 0], ["Pb", "4h", 0, 0.3354, 0.5], ["Mg", "2c", 0, 0, 0.5], ["O", "4i", 0.2537, 0, 0.3045], ["O", "8j", 0.2257, 0.1697, 0.7074]], "relaxed_in": "r²SCAN", "starting_structure": "a calculated one from the Alexandria database"}, "ground_state": {"method": "r²SCAN", "program": "dft", "energy_above_hull_meV_per_atom": 41, "magnetic_order": "none"}, "run_times": {"this_property": ["r²SCAN single point with electric field gradients (11 atoms, 294 k-points): 34 s on 4 vCPUs (Intel Xeon)."]}}